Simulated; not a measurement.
{"step": "CH2N* → HCN* + H*", "face": "γ-TiAl(110)", "about": "Part of a network of reactions for the thermal atomic layer deposition of TiAl on itself. The slab was cut from the crystal at rev-vdW-DF2's lattice (a = 2.808, c = 4.064 Å), and is 8.4 Å thick, with its lowest 57% of atoms held and Al outermost. Its indices are those of the usual four-atom cell, whose a is √2 times that one. In rev-vdW-DF2 it had the lowest surface energy, by only 1 to 3%, of 8 endings of 5 low-index faces that aren't polar, each in its smallest cell, at chemical potentials midway between those of the film's equilibria with its two neighbouring solids. In rev-vdW-DF2's tests of this slab with Cl, CO and an adatom, a finer k-mesh than the energies' moved an energy of adsorption by up to 0.02 eV (1.3%), a wider cell (where the site was the same) by 0.02 eV (1.4%), and more held layers by 0.09 eV (6.0%), where the percentages are of those energies' mean size. The film is taken to be this form of the crystal, though it may grow in another, or be amorphous. The clean slab has no moment in rev-vdW-DF2, but r²SCAN+rVV10 has a magnetic state that is 5 meV an atom lower, which isn't used.", "method": "Plane-wave PAW DFT in our DFT code. rev-vdW-DF2 made the structures and vibrations, from starts that learned potentials proposed, and r²SCAN+rVV10, optB88-vdW and RPBE are single points on those structures. optB88-vdW is close kin to rev-vdW-DF2, so their agreement shows little, and RPBE has no dispersion, so it binds large fragments too weakly. A star marks what is adsorbed. Each fragment is alone in its cell on a clean face, where a film that grows is crowded and rough. Energies are electronic, with no zero-point energy unless they say so. The slab is Al48Ti36, with its lowest 48 atoms held, in a cell of 1.37 nm² by 22.5 Å, with a dipole correction. Its k-mesh is 2×2 shifted for structures and 3×3 for energies, which are extrapolated from a Gaussian smearing of 0.2 eV. Each energy had a search for lower electronic states. rev-vdW-DF2's also tested for a magnet, and the other methods have spin only where it found one. Wavenumbers are with the slab held still, so by the reduced mass the stretch of a bond to one of its atoms is too low, by up to about half where that atom is much the lighter. Reactants and products are each at their lowest found, and apart, from runs that aren't among those timed here. Atoms count as bonded within 1.22 times the sum of their covalent radii plus 0.1 Å, and hollows of different stacking aren't told apart.", "search": "The learned potential PET-MAD began 18 scans and 40 guesses with the bonds half made, and refined the lowest, which it also tried at 24 other places. Another learned potential climbed from 32 copies of the lowest tops. DFT tried 1 of the lowest paths, and a lower one may exist. Moves between sites and conformers are taken to be faster than the step. One calculator jumped between all these structures, which is the likely cause of any warning on its trajectory's energy.", "known_errors": ["Against 15 barriers of small molecules on Ru, Rh, Ir and NiAl, derived from measurements (three are those of functionals that match molecular beams, one of them RPBE), the mean absolute error was 0.41 eV (46% of the mean size) in rev-vdW-DF2, 0.50 (55%) in r²SCAN+rVV10, 0.35 (39%) in optB88-vdW and 0.16 (18%) in RPBE. On average rev-vdW-DF2 put the 7 from the gas 0.56 eV (77%) too low, the 5 splittings on the surface 0.29 eV (31%) too low and the 3 recombinations 0.28 eV (22%) too high. In rev-vdW-DF2, 29 differences between them of over 0.2 eV (0.87 on average) were 58% off, and 86% had the right sign. So rev-vdW-DF2 missed our pass mark (0.2 eV and 25%, with differences under 50% off and 85% right in sign). RPBE met it. Trends between faces are barely tested. No measured case had a halogen, a precursor or a large ligand, or was on Mo or a silicide.", "A random 162 steps were searched again on PET-MAD alone, about three times as hard and from another seed. In rev-vdW-DF2 its top was over 0.1 eV lower (about 14% of a typical barrier) in 24, and that much higher in 11. Only 10 of the lower ones were converged saddles that lead to the products, and those were at most 0.5 eV lower.", "As a test of the program alone, VASP made r²SCAN+rVV10 single points on the same structures for 1099 steps of smaller fragments without spin. Its barriers differed from our DFT code's by a mean 0.004 eV (0.6% of their mean size), and by at most 0.03."], "outcome": "The top is a saddle that was converged on DFT's forces, with a negative curvature along its mode. DFT relaxations from its two sides gave the structures before and after it. Those could stop at 0.05 eV/Å, so either may be a shelf and no true minimum.", "top_above_the_reactants_eV": {"rev-vdW-DF2": 0.61, "r²SCAN+rVV10": 0.65, "optB88-vdW": 0.66, "RPBE": 0.76, "range": "0.15 eV, 22% of their mean size (0.05 eV without RPBE)"}, "reaction_energy_eV": {"rev-vdW-DF2": -0.19, "r²SCAN+rVV10": -0.18, "optB88-vdW": -0.16, "RPBE": -0.01, "range": "0.18 eV, 133% of their mean size (0.03 eV without RPBE)", "signs": "too near zero to tell"}, "rates": {"about": "By transition-state theory, at kT/h over the highest in free energy of the top and the two sides, with no tunnelling, diffusion or count of equivalent paths. Where two fragments meet, a constant is per site, and is to be multiplied by both coverages. The adsorbate's atoms vibrate harmonically on a rigid slab, with imaginary modes and those under 50 cm⁻¹ raised to that, which understates the entropy of what is loosely bound.", "°C": [200, 300, 400], "forward": {"rev-vdW-DF2_zero_point_change_to_the_top_eV": -0.14, "rev-vdW-DF2_prefactor_over_the_top_at_300_°C_per_s": "6.0e+12", "log10_rate_constant_per_s": {"rev-vdW-DF2": [7.8, 8.7, 9.3], "r²SCAN+rVV10": [7.3, 8.3, 9.0], "optB88-vdW": [7.2, 8.2, 9.0], "RPBE": [6.1, 7.3, 8.2], "range": [1.7, 1.4, 1.1], "range_without_RPBE": [0.6, 0.5, 0.3]}}, "backward": {"rev-vdW-DF2_zero_point_change_to_the_top_eV": -0.02, "rev-vdW-DF2_prefactor_over_the_top_at_300_°C_per_s": "7.7e+12", "log10_rate_constant_per_s": {"rev-vdW-DF2": [4.6, 6.1, 7.1], "r²SCAN+rVV10": [4.2, 5.8, 6.9], "optB88-vdW": [4.4, 5.9, 6.9], "RPBE": [4.8, 6.3, 7.3], "range": [0.6, 0.5, 0.4], "range_without_RPBE": [0.4, 0.3, 0.2]}}}, "in_rev-vdW-DF2": {"apart": {"CH2N*": "C to 1 Al; N to 2 Al and 2 Ti", "HCN*": "C to 2 Al and 1 Ti; N to 1 Al and 2 Ti", "H*": "H to 1 Al and 2 Ti"}, "along_the_path": {"before": {"eV_against_the_top_on_the_structures_mesh": -0.64, "parting_C1–H2_Å": 1.1, "bonded": "C to 1 Al; N to 2 Al and 2 Ti"}, "top": {"eV_against_the_top_on_the_structures_mesh": 0.0, "parting_C1–H2_Å": 1.53, "bonded": "C to 1 Al and 1 Ti; H to 1 Al and 1 Ti; N to 1 Al and 2 Ti"}, "after": {"eV_against_the_top_on_the_structures_mesh": -0.66, "parting_C1–H2_Å": 2.52, "bonded": "C to 1 Al and 1 Ti; H to 1 Al and 2 Ti; N to 1 Al and 2 Ti"}}, "at_the_top": {"bonds_to_the_slab_Å": {"C1–Al(s)": [2.03], "C1–Ti(s)": [2.33], "H2–Ti(s)": [1.85], "H2–Al(s)": [2.0], "N4–Al(s)": [1.92], "N4–Ti(s)": [2.0, 2.15]}, "own_bonds_Å": {"C1–H3": 1.1, "C1–N4": 1.38}, "bader_charge_e": -2.32, "bader_charges_e": {"C1": -0.32, "H2": -0.39, "H3": 0.03, "N4": -1.64}, "work_function_eV": {"clean": 4.29, "with_it": 4.11}, "d_band_centre_of_the_bonded_atoms_when_clean_eV": 1.13, "largest_move_of_a_slab_atom_Å": 0.47, "wavenumbers_cm-1": "900i 272 349 402 445 496 676 1002 1152 1177 1466 2912", "structure_Å": "C1 0.00 0.00 0.92; H2 0.08 1.46 0.48; H3 0.27 0.36 1.93; N4 0.95 -0.73 0.23; Ti(s) 0.54 0.83 -1.19; Al(s) -1.84 -0.56 0.26; Al(s) -1.66 2.30 -0.05; Ti(s) 0.62 -1.98 -1.29; Al(s) 2.86 -0.60 0.14"}}, "run_times": ["a search for a fragment's poses with the learned potential PET-MAD (88 atoms): 196 s on 16 vCPUs (AMD EPYC).", "a search for a step's saddles with the learned potential PET-MAD (88 atoms): 781 s on 16 vCPUs (AMD EPYC).", "rev-vdW-DF2 search for a saddle and its ends in our DFT code, with the learned potential PET-MAD choosing the steps (88 atoms): 333 s on 16 vCPUs (AMD EPYC).", "rev-vdW-DF2 relaxation of a slab in our DFT code (84 atoms): 24 s on 16 vCPUs (AMD EPYC).", "rev-vdW-DF2 single point on a slab in our DFT code, with a search for lower electronic states, 3 runs (84 to 88 atoms): 16 to 269 s each on 16 vCPUs (AMD EPYC).", "r²SCAN+rVV10 single point on a slab in our DFT code, with a search for lower electronic states, 2 runs (84 to 88 atoms): 80 to 125 s each on 16 vCPUs (AMD EPYC).", "optB88-vdW single point on a slab in our DFT code, with a search for lower electronic states, 2 runs (84 to 88 atoms): 35 to 234 s each on 16 vCPUs (AMD EPYC, Intel Xeon).", "RPBE single point on a slab in our DFT code, with a search for lower electronic states, 2 runs (84 to 88 atoms): 23 to 32 s each on 16 vCPUs (AMD EPYC).", "searches for saddles and their ends with a learned potential, and not DFT (88 atoms): 23 s on one shared H100.", "rev-vdW-DF2 force constants of an adsorbate by finite differences in our DFT code (88 atoms): 585 s on 16 vCPUs (Intel Xeon)."]}